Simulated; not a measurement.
{"formula": "Li4Hg", "space_group": "I4/m", "property": "relaxed structure and formation energy", "method": {"name": "r²SCAN", "program": "our DFT code", "known_error": "On alloys and other crystals with few anions or none in our tests, it missed measured formation enthalpies by 0.05 eV per atom and volumes by 1.5% on average. Its competing phases and elements may have used any of our builds. Put on one zero, their energies agreed within 0.13 meV per atom in nine of ten, but about one magnetic run in fifty ended in another state."}, "notes": ["A learned potential took the relaxation's first steps, and DFT finished it. No distortion of lower symmetry was looked for, except any that an order of spins or orbitals brings, so the crystal may be unstable against one.", "The values with spin–orbit coupling rest on a further run, with no atom moved. All the others leave it out. In our tests on six compounds, our DFT code and VASP differed by 0.01 eV per atom on average in the coupling's effect on the formation energy.", "The hull is built from a list of measured and predicted phases of these elements, in the same method. Most of those were relaxed by a learned potential and then loosely by DFT, which in a few left the potential's cell as it was.", "The states at the Fermi level are averaged over about 0.1 eV.", "The formation energy is relative to bcc Li and solid Hg.", "Our list of phases has no other structure of this formula, so none was compared."], "structure": {"cell": {"a": 6.42, "c": 4.286}, "sites": [["Li", "8h", 0.2097, 0.3936, 0], ["Hg", "2a", 0, 0, 0]], "relaxed_in": "r²SCAN", "before_relaxation": {"source": "a calculated one from the Alexandria database", "space_group": "I4/m", "cell": {"a": 6.545, "c": 4.143}, "sites": [["Li", "8h", 0.208, 0.3951, 0], ["Hg", "2a", 0, 0, 0]]}}, "values": {"formation_energy_eV_per_atom": -0.236, "energy_above_hull_meV_per_atom": 0, "cohesive_energy_eV_per_atom": 1.59, "band_gap_eV": 0.0, "states_at_fermi_level_per_eV_per_atom": 0.37, "unenhanced_sommerfeld_coefficient_mJ_per_K2_per_mol_of_atoms": 0.87, "density_g_per_cm3": 4.29, "volume_Å3_per_atom": 17.67, "magnetic_order": "none", "formation_energy_with_spin_orbit_eV_per_atom": -0.264, "band_gap_with_spin_orbit_eV": 0.0, "states_at_fermi_level_with_spin_orbit_per_eV_per_atom": 0.37, "dimensions_of_bonding": 3, "is_polar": false, "nearest_neighbours_Å": {"Li–Li": 2.81, "Li–Hg": 2.86}, "neighbours": {"Li": "9 Li at 2.81 to 3.03 Å and 3 Hg (1 at 2.86 and 2 at 2.92 Å) [cuboctahedron]", "Hg": "12 Li (4 at 2.86 and 8 at 2.92 Å) [cuboctahedron]"}, "lowest_mixture_of_other_formulas": [{"formula": "Li5Hg", "space_group": "P-62m", "share_of_atoms": 0.6, "formation_energy_eV_per_atom": -0.193, "structure_is_from": "OQMD"}, {"formula": "Li3Hg", "space_group": "I4/mmm", "share_of_atoms": 0.4, "formation_energy_eV_per_atom": -0.284, "structure_is_from": "the Materials Project"}], "energy_above_that_mixture_meV_per_atom": -6}, "notes_on_the_results": {"notes": ["The relaxed crystal is itself among the listed phases, one from Alexandria.", "No moments survive from a start with parallel spins. The first, coarse run had moments, which died in the relaxation."]}, "run_times": {"relaxation_and_ground_state": ["The learned potential PET-MAD, first guess at the structure, which DFT may not use (5 atoms): 11 s on 4 vCPUs (AMD EPYC).", "Our DFT code, r²SCAN single point, 4 runs (5 atoms): from 4 s (360 k-points, light settings) to 11 s (1,215 k-points) on 4 vCPUs (Intel Xeon), summing to 30 s.", "Our DFT code, r²SCAN relaxation (5 atoms, 384 k-points, spin-polarised, 5 steps): 14 s on 16 vCPUs (Intel Xeon).", "Our DFT code, r²SCAN single point with band energies (5 atoms, 500 k-points, bands at 365 k-points): 14 s on 4 vCPUs (Intel Xeon).", "Our DFT code, r²SCAN single point with density of states (5 atoms, 7×7×7 k-mesh, 14×14×14 k-mesh for the density of states): 10 s on 4 vCPUs (Intel Xeon).", "Our DFT code, r²SCAN+SOC single point with density of states (5 atoms, 7×7×7 k-mesh, 14×14×14 k-mesh for the density of states): 7 s on 16 vCPUs (Intel Xeon).", "Together these used 9.9 vCPU-minutes."]}}